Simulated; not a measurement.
{"material": "amorphous SiO₂", "defect": "Nb in place of Si", "method": "These results are calculated by density functional theory, in the hybrid HSE06 unless a key names another functional. The film is modelled by 6 periodic cells, with no surface, which were chosen from 12 for a low energy, a wide gap and few dangling bonds. First the learned potential PET-MAD-S 1.6 quenched them from the melt at about 80 K/ps, with springs to keep hot anions from pairing. r²SCAN then aged each by keeping whichever of over 100 local disturbances lowered it, and r²SCAN+rVV10 relaxed it to zero stress. Plain r²SCAN then relaxed its atoms once more. Each site is a random Si atom of a cell. The film only relaxes about the defect, and isn't melted or annealed with it, so an impurity that was there during growth may be bonded otherwise. Our plane-wave PAW DFT code relaxed each charge at fixed volume and spin, first in r²SCAN (500 eV) from distorted starts and from the neighbouring charges' structures, and then in HSE06 (450 eV) from the best of those, at the k-point (¼, ¼, ¼), with Γ too for the band edges. Spin–orbit coupling and zero-point motion are left out. Charged cells have Kumagai and Oba's correction, and vertical levels that of Gake et al., both in our own code, with the film's dielectric constants from perturbation theory in r²SCAN, at Γ in one to three of its cells.", "known_error": "In our tests, mostly on vacancies, H and main-group guests in oxides and nitrides, a site's thermodynamic level in HSE06 moved by 0.05 eV in VASP at the same structures (root mean square), by 0.2 in a cell four times as large, and by 0.2 with 60% more starts, which moved a mean of six sites by 0.1. Most hardly moved, and a few by 1 eV or more. Those starts moved HSE06's vertical levels by 0.4 eV, and formation energies in both HSE06 and r²SCAN by 0.2, apart from two sites in Si₃N₄. Where we compared them, HSE06's gaps of such cells lay from about 1.5 eV under measured ones (SiO₂ and AlN) to about 1 over (Nb₂O₅), so whether a level near an edge is in a real film's gap isn't settled.", "check_against_measurements": "In HSE06, eleven vertical levels in amorphous oxides were 0.9 eV from measured absorption, photoemission and detrapping energies (root mean square), which misses our bar of 0.6, though an absorption also has the attraction that these leave out. The error in a change was 1.2 eV, against 2.1 for predicting none. HSE06's thermodynamic levels in two silicate glasses failed against redox potentials in melts: under 80% of pairs were in order, and changes were worse than predicting none. A melt compensates each charge and these cells don't, and the errors follow the defect's charge, by about 1 eV for each unit.", "warnings": ["Some of these results are doubtful; see the notes after them."], "definitions": "A level is the Fermi level at which two relaxed charges are equal in energy, whatever barrier lies between them. A vertical level keeps the atoms of its first charge, and has no attraction between electron and hole. Each method's edges are its own highest filled and lowest empty levels of the same cell with nothing added. They can be tail states, and they and the film's own traps can lie on the miscoordinated atoms that a fast quench leaves. U is the level at which a charge gains an electron less that at which it loses one. It is given only at sites where every carrier is on or beside the defect, and the spin on the Nb changes in both steps with no bond between anions made or broken, so its mean needn't be the difference of the mean levels. A carrier counts as spread if under about half of it lies in a sphere of 15 atoms' volume. So small a cell can't hold a shallow, hydrogen-like state. A state with no unpaired electron is spin-restricted. Each method has its own state of each charge, which is the lowest that it found, except that one with a spread carrier has to be 0.7 eV lower to count, and one with a carrier trapped elsewhere 0.5 eV. Charges that weren't tried can be lower, as the film itself can trap further carriers. A bond is any contact within 0.45 Å of the covalent radii's sum that no third atom bridges at over 80°. Formation energies have the Fermi level at the method's own valence edge, and exchange atoms with bcc Nb and Si. They leave out what the glass itself gained, where undoing the defect shows a gain. If the Nb held all the change, its formal valence would be the charge plus 4. An atom's spin or share is that in its Voronoi cell.", "charges_tried": ["+1", "0", "−1"], "site": "1 of 6", "place_angstrom": [9.43, 4.84, 6.08], "bonds_of_the_Si_that_was_there_in_r2scan": "O at 1.61, O at 1.61, O at 1.62, O at 1.62 Å", "the_host_cells_atoms_by_number_of_bonds_in_r2scan": {"O": {"2": 72}, "Si": {"4": 36}}, "structure_before_relaxing_made_from_the_r2scan_host": {"lattice_angstrom": [[11.376, -0.183, 0.083], [-0.183, 11.779, 0.377], [0.083, 0.377, 11.96]], "positions_angstrom": {"O1": [1.97, 9.82, 11.91], "O2": [2.3, 9.64, 4.19], "O3": [10.48, 2.21, 10.49], "O4": [1.3, 4.61, 3.98], "O5": [5.87, 3.27, 6.01], "O6": [4.55, 8.43, 3.78], "O7": [4.61, 11.02, 4.01], "O8": [11.03, 9.3, 10.87], "O9": [1.16, 7.24, 3.78], "O10": [1.61, 10.75, 9.49], "O11": [3.93, 6.27, 11.7], "O12": [4.97, 10.13, 6.44], "O13": [10.45, 5.49, 7.13], "O14": [9.49, 6.19, 12.12], "O15": [6.29, 6.56, 4.25], "O16": [8.74, 8.62, 4.32], "O17": [3.85, 6.69, 9.14], "O18": [0.23, 9.35, 2.57], "O19": [5.28, 1.68, 1.22], "O20": [6.49, 10.69, 10.13], "O21": [9.2, 9.83, 6.56], "O22": [8.81, 4.47, 2.39], "O23": [4.32, 10.02, 8.95], "O24": [0.41, 2.1, 4.07], "O25": [6.4, 5.69, 6.76], "O26": [2.71, 11.08, 7.15], "O27": [5.01, 6.68, 1.91], "O28": [6.47, 3.86, 8.61], "O29": [10.86, 10.85, 0.69], "O30": [0.01, 9.15, 5.22], "O31": [6.12, 5.9, 10.27], "O32": [1.33, 6.48, 8.06], "O33": [1.57, 1.25, 7.79], "O34": [4.58, 4.18, 1.63], "O35": [8.68, 10.7, 11.4], "O36": [2.53, 0.57, 12.23], "O37": [7.26, 2.81, 3.79], "O38": [0.4, 1.68, 1.44], "O39": [8.39, 0.94, 9.36], "O40": [8.34, 3.88, 6.79], "O41": [9.13, 7.06, 2.36], "O42": [0.98, 3.34, 6.29], "O43": [11.14, 4.56, 11.08], "O44": [3.51, 9.99, 1.9], "O45": [5.22, 8.38, 10.73], "O46": [10.27, 3.97, 5.01], "O47": [10.62, 11.44, 3.35], "O48": [2.98, 8.46, 7.41], "O49": [6.85, 8.41, 2.46], "O50": [8.49, 4.7, 10.19], "O51": [8.59, 6.02, 5.35], "O52": [1.84, 8.19, 9.87], "O53": [10.85, 8.11, 7.69], "O54": [10.34, 6.46, 9.56], "O55": [6.0, 0.86, 5.24], "O56": [10.48, 1.89, 7.87], "O57": [2.49, 5.82, 1.98], "O58": [6.36, 3.37, 11.1], "O59": [7.77, 2.43, 1.17], "O60": [2.82, 2.29, 1.79], "O61": [9.56, 1.97, 2.91], "O62": [0.11, 10.85, 7.28], "O63": [9.08, 9.69, 2.03], "O64": [10.58, 11.65, 9.97], "O65": [0.95, 3.55, 8.92], "O66": [7.04, 0.82, 11.59], "O67": [11.23, 5.51, 2.11], "O68": [4.67, 2.54, 3.69], "O69": [4.29, 10.86, 11.42], "O70": [7.08, 10.49, 5.05], "O71": [1.66, 2.88, 11.32], "O72": [7.17, 8.11, 6.27], "Si73": [8.43, 8.43, 2.76], "Si74": [10.99, 1.27, 2.9], "Si75": [2.52, 7.44, 8.6], "Si76": [9.83, 5.47, 10.72], "Si77": [10.29, 10.69, 11.25], "Si78": [1.83, 1.63, 0.7], "Si79": [5.08, 9.95, 10.34], "Si80": [6.75, 4.14, 7.05], "Si81": [5.96, 2.37, 4.67], "Si82": [3.73, 9.78, 3.46], "Si83": [5.6, 11.08, 5.29], "Si84": [8.33, 2.94, 2.59], "Si85": [7.11, 6.62, 5.65], "Si86": [11.09, 6.58, 8.14], "Si87": [2.96, 10.51, 0.49], "Si88": [1.41, 11.43, 8.04], "Si89": [4.35, 2.66, 2.11], "Si90": [10.75, 9.39, 6.72], "Si91": [0.4, 3.38, 10.44], "Si92": [3.75, 9.9, 7.46], "Si93": [4.8, 6.82, 10.46], "Si94": [0.4, 3.55, 4.8], "Si95": [1.25, 9.54, 10.5], "Si96": [0.92, 8.83, 3.95], "Si97": [9.98, 1.26, 9.28], "Si98": [6.57, 1.88, 0.26], "Si99": [9.66, 5.68, 1.75], "Si100": [1.19, 5.85, 2.94], "Si101": [0.66, 2.57, 7.66], "Si102": [8.03, 9.31, 5.59], "Si103": [5.67, 7.51, 3.1], "Si104": [7.53, 11.69, 10.82], "Si105": [10.56, 10.31, 2.19], "Si106": [3.94, 5.63, 1.33], "Si107": [6.88, 4.48, 10.05], "Nb108": [9.43, 4.84, 6.08]}}, "gap_in_hse06_ev": 7.56, "gap_in_r2scan_ev": 6.42, "levels": [{"charges": "+1/0", "above_valence_edge_in_hse06_ev": 4.4, "below_conduction_edge_in_hse06_ev": 3.17, "above_valence_edge_in_r2scan_ev": 3.61}, {"charges": "0/−1", "above_valence_edge_in_hse06_ev": 6.42, "below_conduction_edge_in_hse06_ev": 1.14, "above_valence_edge_in_r2scan_ev": 5.52}], "vertical_levels": [{"from_charge": "+1", "to_charge": "0", "above_valence_edge_in_hse06_ev": 5.7, "below_conduction_edge_in_hse06_ev": 1.86}, {"from_charge": "0", "to_charge": "+1", "above_valence_edge_in_hse06_ev": 3.1, "below_conduction_edge_in_hse06_ev": 4.46}, {"from_charge": "0", "to_charge": "−1", "above_valence_edge_in_hse06_ev": 7.68, "below_conduction_edge_in_hse06_ev": -0.12, "notes_on_hse06": ["Here it lies within the conduction band."]}, {"from_charge": "−1", "to_charge": "0", "above_valence_edge_in_hse06_ev": 5.2, "below_conduction_edge_in_hse06_ev": 2.36}], "u_by_charge_in_hse06_ev": {"0": 2.03}, "states_in_hse06": [{"charge": "+1", "unpaired_electrons": 0, "lowest_of_the_charges_tried_at_fermi_levels": "below 4.40 eV", "formation_energy_in_r2scan_ev": -1.13, "correction_included_in_hse06_ev": 0.59, "bonds_of_the_added_Nb": "O at 1.82, O at 1.83, O at 1.83, O at 1.83 Å", "unpaired_electrons_tried_in_either_method": [0], "starts": {"HSE06": 1, "r²SCAN": 7}, "largest_force_ev_per_angstrom": 0.021, "relaxed_positions_of_atoms_that_moved_over_0.15_angstrom": {"O1": [1.97, 9.96, 11.83], "O2": [2.41, 9.3, 4.14], "O4": [1.4, 4.48, 3.9], "O6": [4.45, 8.55, 2.71], "O7": [4.61, 10.8, 4.05], "O9": [0.97, 7.07, 3.81], "O10": [1.52, 10.69, 9.33], "O11": [3.98, 6.48, 11.82], "O13": [10.35, 5.9, 7.06], "O15": [5.74, 7.12, 4.52], "O16": [8.67, 8.47, 4.39], "O23": [4.23, 10.2, 9.02], "O24": [0.47, 1.96, 4.01], "O25": [6.14, 5.7, 6.75], "O27": [5.21, 6.14, 2.16], "O28": [6.29, 3.91, 8.64], "O34": [4.29, 3.97, 1.34], "O36": [2.43, 0.78, 11.75], "O40": [8.13, 3.9, 6.86], "O41": [9.38, 6.92, 2.49], "O43": [11.11, 4.73, 10.85], "O44": [3.08, 10.63, 1.97], "O46": [10.37, 3.87, 4.85], "O49": [6.99, 8.04, 2.37], "O51": [8.08, 5.98, 5.1], "O53": [10.97, 8.38, 7.8], "O54": [10.18, 6.66, 9.54], "O60": [2.76, 2.0, 1.83], "O62": [0.12, 11.05, 7.08], "O63": [9.11, 9.53, 2.09], "O67": [11.32, 5.29, 2.01], "O69": [4.35, 10.86, 11.56], "O71": [1.61, 3.19, 11.44], "O72": [7.24, 8.1, 6.47], "Si73": [8.52, 8.23, 2.81], "Si80": [6.49, 4.14, 7.07], "Si82": [3.63, 9.82, 3.23], "Si85": [6.74, 6.77, 5.72], "Si86": [11.08, 6.84, 8.22], "Si87": [2.87, 10.74, 0.39], "Si89": [4.27, 2.52, 2.01], "Si94": [0.53, 3.41, 4.71], "Si103": [5.6, 7.47, 2.94], "Nb108": [9.32, 4.91, 5.92]}}, {"charge": "0", "unpaired_electrons": 1, "carriers": "on or beside the defect", "lowest_of_the_charges_tried_at_fermi_levels": "above 4.40 eV and below 6.42 eV", "formation_energy_in_r2scan_ev": 2.48, "bonds_of_the_added_Nb": "O at 1.89, O at 1.90, O at 1.90, O at 1.92 Å", "atoms_with_most_spin": [{"atom": "Nb108", "spin": 0.76}], "other_minima": [{"uncorrected_energy_over_this_in_hse06_ev": 0.05, "unpaired_electrons": 1}], "unpaired_electrons_tried_in_either_method": [1], "starts": {"HSE06": 2, "r²SCAN": 11}, "largest_force_ev_per_angstrom": 0.016, "relaxed_positions_of_atoms_that_moved_over_0.15_angstrom": {"O1": [1.96, 9.97, 11.85], "O2": [2.4, 9.33, 4.15], "O4": [1.38, 4.48, 3.92], "O5": [5.68, 3.25, 5.96], "O6": [4.4, 8.54, 2.66], "O7": [4.66, 10.76, 4.05], "O9": [0.99, 7.08, 3.84], "O10": [1.52, 10.67, 9.34], "O11": [4.05, 6.55, 11.89], "O13": [10.44, 6.17, 6.84], "O15": [5.59, 7.25, 4.63], "O16": [8.71, 8.5, 4.44], "O17": [3.79, 6.62, 9.28], "O19": [5.23, 1.58, 1.1], "O23": [4.22, 10.26, 9.04], "O24": [0.51, 1.95, 3.98], "O25": [6.0, 5.73, 6.79], "O27": [5.19, 6.12, 2.29], "O28": [6.27, 3.93, 8.62], "O33": [1.73, 1.27, 7.83], "O34": [4.31, 3.99, 1.32], "O36": [2.44, 0.79, 11.74], "O38": [0.33, 1.57, 1.34], "O40": [8.05, 3.96, 6.79], "O41": [9.34, 6.94, 2.48], "O43": [11.12, 4.75, 10.84], "O44": [3.08, 10.67, 1.99], "O45": [5.27, 8.46, 10.61], "O46": [10.38, 3.76, 4.91], "O48": [3.1, 8.45, 7.56], "O49": [6.95, 8.05, 2.49], "O51": [7.9, 6.04, 5.07], "O53": [11.09, 8.48, 7.91], "O54": [10.18, 6.63, 9.45], "O60": [2.76, 2.03, 1.81], "O62": [0.1, 11.12, 7.1], "O63": [9.06, 9.53, 2.13], "O64": [10.65, 11.7, 10.11], "O67": [11.31, 5.33, 2.02], "O69": [4.35, 10.86, 11.58], "O71": [1.6, 3.2, 11.43], "O72": [7.19, 8.13, 6.52], "Si73": [8.49, 8.23, 2.88], "Si76": [9.76, 5.59, 10.62], "Si80": [6.47, 4.18, 7.04], "Si82": [3.63, 9.83, 3.23], "Si85": [6.64, 6.79, 5.77], "Si86": [11.09, 6.88, 8.14], "Si87": [2.87, 10.75, 0.4], "Si89": [4.27, 2.53, 1.99], "Si90": [10.82, 9.54, 6.72], "Si91": [0.42, 3.54, 10.38], "Si94": [0.52, 3.39, 4.73], "Nb108": [9.32, 5.01, 5.85]}}, {"charge": "−1", "unpaired_electrons": 2, "carriers": "on or beside the defect", "lowest_of_the_charges_tried_at_fermi_levels": "above 6.42 eV", "formation_energy_in_r2scan_ev": 8.0, "correction_included_in_hse06_ev": 0.24, "bonds_of_the_added_Nb": "O at 1.97, O at 1.97, O at 1.99, O at 2.05 Å", "atoms_with_most_spin": [{"atom": "Nb108", "spin": 1.55}], "other_minima": [{"uncorrected_energy_over_this_in_hse06_ev": 0.19, "unpaired_electrons": 0}], "unpaired_electrons_tried_in_either_method": [0, 2], "starts": {"HSE06": 2, "r²SCAN": 15}, "largest_force_ev_per_angstrom": 0.027, "relaxed_positions_of_atoms_that_moved_over_0.15_angstrom": {"O1": [1.94, 10.03, 11.86], "O2": [2.4, 9.33, 4.13], "O4": [1.46, 4.46, 3.88], "O5": [5.73, 3.22, 5.99], "O6": [4.37, 8.58, 2.56], "O7": [4.68, 10.72, 4.06], "O9": [1.0, 7.07, 3.84], "O10": [1.49, 10.73, 9.34], "O11": [4.09, 6.58, 11.92], "O12": [5.02, 10.19, 6.6], "O13": [10.53, 6.11, 6.88], "O15": [5.4, 7.4, 4.67], "O16": [8.74, 8.45, 4.48], "O17": [3.82, 6.64, 9.32], "O19": [5.2, 1.6, 1.08], "O21": [9.22, 9.7, 6.66], "O22": [8.87, 4.36, 2.29], "O23": [4.19, 10.28, 9.06], "O24": [0.5, 1.97, 3.97], "O25": [5.78, 5.75, 6.76], "O27": [5.17, 6.15, 2.34], "O28": [6.2, 3.98, 8.63], "O29": [10.77, 10.73, 0.78], "O32": [1.32, 6.56, 8.23], "O34": [4.32, 4.02, 1.35], "O36": [2.47, 0.84, 11.73], "O38": [0.34, 1.56, 1.33], "O40": [8.02, 4.22, 6.88], "O41": [9.31, 6.92, 2.46], "O43": [11.11, 4.75, 10.82], "O44": [3.06, 10.73, 2.01], "O45": [5.29, 8.49, 10.62], "O46": [10.38, 3.88, 4.66], "O48": [3.11, 8.45, 7.57], "O49": [6.92, 8.08, 2.56], "O51": [7.58, 5.96, 4.87], "O52": [1.93, 8.25, 10.01], "O53": [11.18, 8.45, 7.93], "O54": [10.19, 6.66, 9.47], "O59": [7.66, 2.37, 1.27], "O60": [2.76, 2.08, 1.81], "O62": [0.06, 11.1, 7.09], "O63": [9.05, 9.51, 2.18], "O64": [10.62, 11.71, 10.13], "O67": [11.32, 5.34, 2.02], "O68": [4.74, 2.54, 3.56], "O69": [4.36, 10.87, 11.6], "O70": [7.12, 10.36, 5.17], "O71": [1.59, 3.22, 11.42], "O72": [7.15, 8.03, 6.5], "Si73": [8.47, 8.2, 2.92], "Si76": [9.76, 5.6, 10.61], "Si78": [1.76, 1.71, 0.6], "Si80": [6.45, 4.27, 7.04], "Si82": [3.63, 9.84, 3.22], "Si85": [6.48, 6.74, 5.7], "Si86": [11.12, 6.84, 8.14], "Si87": [2.88, 10.79, 0.41], "Si89": [4.28, 2.55, 2.01], "Si91": [0.41, 3.55, 10.36], "Si94": [0.46, 3.45, 4.67], "Si96": [0.92, 8.68, 3.99], "Si102": [8.03, 9.15, 5.74], "Si103": [5.49, 7.54, 3.06], "Si105": [10.51, 10.17, 2.28], "Nb108": [9.29, 5.16, 5.68]}}], "notes_on_the_results": {"warnings": ["HSE06 often shares a hole between two O in silica, as at five of our six sites of Al there, where spin resonance finds it on one."]}}